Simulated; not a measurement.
{"formula": "Ag2AsPSe4", "space_group": "P1", "property": "Raman spectrum", "method": {"name": "harmonic modes at Γ, from force constants by displacements in r²SCAN+rVV10, and Born charges and Raman tensors by perturbation theory in r²SCAN, with Placzek's formula for a powder's areas at 532 nm and 300 K, off resonance", "program": "The DFT code, with our own scripts for the modes, their symmetries and their areas", "known_error": "In our tests on 40 insulators, half of 110 measured Raman lines were met within 1.4%, and nine in ten within 7%; the line of largest area was the one that is measured strongest in 8 of 10 crystals (whose spectra we took from memory), and no efficiency was set against a measured one."}, "notes": ["Strongest means of largest area. Widths aren't calculated, and a narrow line may stand taller.", "Only a few kinds of bond are examined in naming a mode's motion, so it may also stretch others.", "Polar modes are given at their transverse frequencies, with only the Raman area that is scattered within about 15 cm⁻¹ of those. Their longitudinal and oblique waves scatter at other frequencies, and are left out of the lines, the total and the shares.", "Stability away from Γ wasn't calculated.", "The remaining notes are on the crystal's structure and ground state.", "r²SCAN+rVV10 puts Cu's and Ag's filled d levels too high, so such a compound's gap is typically 0.6 to 1.1 eV too narrow, and can close."], "caution": "Some of these results are doubtful; see the notes after them.", "structure": {"cell": {"a": 5.795, "b": 5.79, "c": 6.183, "alpha": 90.95, "beta": 91.35, "gamma": 99.41}, "sites": [["Ag", "1a", 0, 0, 0], ["Ag", "1a", -0.0169, 1.0108, 0.4965], ["As", "1a", 0.3582, 0.618, 0.8109], ["P", "1a", 0.5884, 0.3524, 0.3123], ["Se", "1a", 0.2408, 0.4038, 0.1378], ["Se", "1a", 0.3958, 0.2453, 0.6279], ["Se", "1a", 0.6195, 0.9776, 0.2375], ["Se", "1a", 0.9596, 0.6384, 0.7433]], "relaxed_in": "r²SCAN+rVV10", "starting_structure": "a calculated one from the Alexandria database"}, "values": {"lines_allowed_by_symmetry": 21, "strongest_line_cm-1": 224, "strongest_line_percent_of_area": 18, "strongest_line_efficiency_1e-9_per_cm_per_sr": 4300, "total_efficiency_1e-9_per_cm_per_sr": 24000, "lines": [{"frequency_cm-1": 36, "symmetry": "A", "area_percent_of_strongest": null, "kinetic_energy_and_motion": "Ag 55%, Se 43%"}, {"frequency_cm-1": 46, "symmetry": "A", "area_percent_of_strongest": null, "kinetic_energy_and_motion": "Ag 85%"}, {"frequency_cm-1": 57, "symmetry": "A", "area_percent_of_strongest": 8, "kinetic_energy_and_motion": "Se 45%, Ag 35%, As 17%"}, {"frequency_cm-1": 59, "symmetry": "A", "area_percent_of_strongest": 3, "kinetic_energy_and_motion": "Ag 67%, Se 27%"}, {"frequency_cm-1": 63, "symmetry": "A", "area_percent_of_strongest": 32, "kinetic_energy_and_motion": "Se 48%, Ag 33%, As 16%"}, {"frequency_cm-1": 77, "symmetry": "A", "area_percent_of_strongest": 48, "kinetic_energy_and_motion": "Ag 45%, Se 39%"}, {"frequency_cm-1": 102, "symmetry": "A", "area_percent_of_strongest": 17, "kinetic_energy_and_motion": "Se 43%, Ag 33%, As 21%"}, {"frequency_cm-1": 115, "symmetry": "A", "area_percent_of_strongest": 43, "kinetic_energy_and_motion": "Se 72%, As 20%"}, {"frequency_cm-1": 119, "symmetry": "A", "area_percent_of_strongest": 7, "kinetic_energy_and_motion": "Se 61%, Ag 21%"}, {"frequency_cm-1": 124, "symmetry": "A", "area_percent_of_strongest": 30, "kinetic_energy_and_motion": "Se 81%"}, {"frequency_cm-1": 142, "symmetry": "A", "area_percent_of_strongest": 4, "kinetic_energy_and_motion": "Se 74%, Ag 16%"}, {"frequency_cm-1": 147, "symmetry": "A", "area_percent_of_strongest": 9, "kinetic_energy_and_motion": "Se 63%, Ag 24%"}, {"frequency_cm-1": 148, "symmetry": "A", "area_percent_of_strongest": 5, "kinetic_energy_and_motion": "Se 81%"}, {"frequency_cm-1": 171, "symmetry": "A", "area_percent_of_strongest": 24, "kinetic_energy_and_motion": "Se 67%, Ag 31%"}, {"frequency_cm-1": 183, "symmetry": "A", "area_percent_of_strongest": 2, "kinetic_energy_and_motion": "Se 57%, Ag 39%"}, {"frequency_cm-1": 224, "symmetry": "A", "area_percent_of_strongest": 100, "kinetic_energy_and_motion": "Se 60%, As 38%; stretches As–Se"}, {"frequency_cm-1": 240, "symmetry": "A", "area_percent_of_strongest": 43, "kinetic_energy_and_motion": "Se 57%, As 41%; stretches As–Se"}, {"frequency_cm-1": 271, "symmetry": "A", "area_percent_of_strongest": 85, "kinetic_energy_and_motion": "As 51%, Se 49%; stretches As–Se"}, {"frequency_cm-1": 318, "symmetry": "A", "area_percent_of_strongest": 40, "kinetic_energy_and_motion": "P 73%, Se 26%; stretches P–Se"}, {"frequency_cm-1": 340, "symmetry": "A", "area_percent_of_strongest": 26, "kinetic_energy_and_motion": "P 73%, Se 25%; stretches P–Se"}, {"frequency_cm-1": 376, "symmetry": "A", "area_percent_of_strongest": 38, "kinetic_energy_and_motion": "P 76%, Se 24%; stretches P–Se"}], "optical_modes_by_where_symmetry_allows_them": {"Raman and infrared": "21A"}, "mean_electronic_permittivity": 8.11}, "ground_state": {"method": "r²SCAN+rVV10", "program": "dft", "energy_above_hull_meV_per_atom": 87, "magnetic_order": "none"}, "notes_on_the_results": {"notes": ["Its lines under 50 cm⁻¹ aren't counted among the strongest, in the shares or in the efficiencies. They lie close to the laser's own line, and their areas go nearly as the inverse square of an unsure frequency. As calculated, and in percent of the strongest line above 50 cm⁻¹, those areas are 8 at 36 and 10 at 46 cm⁻¹.", "The line at 271 cm⁻¹ is 85% as strong as the strongest, so a small error could make them change places.", "In the vibration at 224 cm⁻¹, with the largest move of an atom taken as 0.1 Å, the first-order changes of length include −0.02 to +0.04 Å for P–Se (2.25 to 2.33 Å long, and changing most at 2.31), −0.19 to +0.11 Å for As–Se (2.36 to 2.46 Å long, and changing most at 2.46) and −0.03 to +0.05 Å for Ag–Se (2.58 to 2.66 Å long, and changing most at 2.65).", "For the three strongest lines above 50 cm⁻¹, the sites with at least 15% of the kinetic energy are: Se2 (40%), As (38%) and Se1 (16%) in the A line at 224 cm⁻¹; As (51%) and Se4 (39%) in the A line at 271 cm⁻¹; Ag2 (29%), Se3 (22%) and Ag1 (16%) in the A line at 77 cm⁻¹. An element's sites are numbered in the structure's order.", "With a least direct gap of only 1.78 eV in r²SCAN+rVV10, the Raman strengths are rough, and in our test a gap of 1.2 eV gave ZnO the wrong strongest line. They grow fast as a gap narrows, so any error in the gap shows in them, and a laser of 2.33 eV that is near the real gap, or above it, gives other strengths, by resonance."]}, "run_times": {"this_property": ["r²SCAN+rVV10 finite-difference Γ-point phonons with their ground state (8 atoms, 90 k-points): 5.5 min on 16 vCPUs (Intel Xeon).", "r²SCAN DFPT permittivity and Born charges with their ground state (8 atoms, 90 k-points, further k-points of its own for the field's response): 62 s on 16 vCPUs (Intel Xeon).", "r²SCAN DFPT Raman tensors and χ⁽²⁾ with their ground state (8 atoms, 4×4×4 k-mesh, 7×7×7 k-mesh for the density and further k-points of its own for the field's response): 19 min on 16 vCPUs (Intel Xeon).", "Together these used 6.8 vCPU-hours."]}}